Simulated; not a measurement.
{"formula": "CaAgPO4", "space_group": "Cmcm", "property": "phonon spectrum", "method": {"name": "harmonic phonons by finite displacements in r²SCAN", "program": "Our DFT code for the forces and phonopy 4.13 for the interpolation, with our own scripts for the force constants and sums", "known_error": "In our tests of r²SCAN, 11 of 136 crystals with a measured structure had an imaginary mode, and in 7 crystals whose lowest mode was at 20i to 73i cm⁻¹, VASP's lay within 9 cm⁻¹ of it."}, "notes": ["The force constants are from frozen waves at 6 distinct wavevectors, on a superlattice that is at least 10 Å across.", "The LO–TO splitting is from Born charges and ε∞ found by perturbation theory in our DFT code with r²SCAN.", "The optical frequencies at Γ are without the shift of the longitudinal modes.", "The zone's boundary is listed only where a wave doubles the cell.", "The dispersion's lines are in the reciprocal axes of the conventional cell, and run from Γ up to the wave that doubles the primitive cell. A point with * is interpolated, which is least sure for the lowest branches, and can make a real mode imaginary. At ζ = 0 the longitudinal modes have their shift for that direction.", "A negative frequency is an imaginary one.", "Wavevectors q are in the reciprocal axes of the conventional cell. After ≡ comes the shortest equivalent one.", "The remaining notes are on the crystal's structure and ground state.", "r²SCAN puts Cu's and Ag's filled d levels too high, so such a compound's gap is typically 0.8 to 1.5 eV too narrow, and can close."], "caution": "Some of these results are doubtful; see the notes after them.", "values": {"has_imaginary_modes": true, "most_imaginary_frequency_cm-1": -23, "most_imaginary_at": "q = (1, 0, 0) ≡ (0, 1, 0)", "highest_frequency_cm-1": 1116, "optical_frequencies_at_gamma_cm-1": [44, 56, 66, 69, 91, 120, 130, 137, 168, 188, 198, 200, 213, 216, 220, 221, 236, 270, 272, 282, 291, 396, 416, 428, 449, 515, 522, 554, 560, 565, 579, 920, 929, 934, 934, 1020, 1027, 1037, 1076], "highest_longitudinal_frequency_at_gamma_cm-1": 1116, "frequencies_at_zone_boundary_cm-1": {"q = (1, 0, 0) ≡ (0, 1, 0)": [-23, 52, 53, 56, 91, 94, 102, 104, 120, 136, 139, 175, 176, 178, 210, 212, 221, 234, 239, 240, 241, 265, 283, 287, 393, 423, 428, 467, 509, 528, 565, 572, 581, 581, 932, 936, 936, 936, 1039, 1049, 1059, 1077], "q = (1/2, 1/2, 0)": [15, 42, 58, 61, 91, 96, 96, 111, 125, 170, 170, 184, 189, 195, 199, 202, 218, 223, 230, 230, 258, 272, 274, 303, 405, 421, 424, 447, 528, 533, 553, 564, 577, 579, 919, 922, 950, 982, 1020, 1043, 1054, 1070], "q = (0, 0, 1/2)": [48, 48, 61, 61, 102, 102, 114, 114, 124, 124, 144, 144, 164, 164, 193, 193, 221, 221, 237, 237, 258, 258, 317, 317, 405, 405, 440, 440, 519, 519, 559, 559, 585, 585, 924, 924, 934, 934, 1024, 1024, 1101, 1101], "q = (1, 0, 1/2) ≡ (0, 1, 1/2)": [55, 55, 79, 79, 87, 87, 96, 96, 137, 137, 150, 150, 166, 166, 210, 210, 223, 223, 224, 224, 255, 255, 283, 283, 409, 409, 449, 449, 519, 519, 560, 560, 591, 591, 932, 932, 936, 936, 1052, 1052, 1062, 1062], "q = (1/2, 1/2, 1/2)": [58, 58, 87, 87, 93, 93, 137, 137, 148, 148, 157, 157, 178, 178, 185, 185, 220, 220, 236, 236, 250, 250, 283, 283, 418, 418, 438, 438, 527, 527, 559, 559, 581, 581, 920, 920, 966, 966, 1022, 1022, 1075, 1075]}, "dispersion_cm-1": {"(ζ, 0, 0)": {"ζ = 0": [0, 0, 0, 44, 56, 66, 84, 91, 120, 134, 137, 168, 188, 198, 200, 213, 216, 220, 221, 270, 272, 282, 291, 330, 396, 416, 428, 449, 522, 532, 554, 560, 565, 579, 920, 929, 934, 1020, 1027, 1028, 1037, 1076], "ζ = 1/2*": [29, 36, 57, 62, 70, 94, 111, 121, 152, 153, 161, 173, 195, 197, 209, 215, 217, 225, 227, 241, 251, 266, 276, 288, 404, 424, 425, 447, 526, 529, 553, 569, 575, 579, 917, 924, 950, 992, 1033, 1043, 1050, 1054], "ζ = 1": [-23, 52, 53, 56, 91, 94, 102, 104, 120, 136, 139, 175, 176, 178, 210, 212, 221, 234, 239, 240, 241, 265, 283, 287, 393, 423, 428, 467, 509, 528, 565, 572, 581, 581, 932, 936, 936, 936, 1039, 1049, 1059, 1077]}, "(0, ζ, 0)": {"ζ = 0": [0, 0, 0, 44, 56, 66, 69, 91, 120, 130, 143, 168, 188, 198, 200, 213, 216, 220, 221, 236, 272, 282, 291, 363, 396, 416, 428, 449, 515, 522, 560, 565, 579, 582, 929, 930, 934, 934, 1020, 1027, 1076, 1111], "ζ = 1/2*": [22, 34, 37, 57, 79, 94, 96, 100, 123, 129, 150, 166, 167, 172, 206, 207, 218, 222, 230, 237, 260, 285, 287, 327, 394, 420, 432, 457, 511, 526, 563, 564, 581, 585, 932, 932, 933, 937, 1029, 1032, 1068, 1099], "ζ = 1": [-23, 52, 53, 56, 91, 94, 102, 104, 120, 136, 139, 175, 176, 178, 210, 212, 221, 234, 239, 240, 241, 265, 283, 287, 393, 423, 428, 467, 509, 528, 565, 572, 581, 581, 932, 936, 936, 936, 1039, 1049, 1059, 1077]}, "(0, 0, ζ)": {"ζ = 0": [0, 0, 0, 44, 56, 66, 69, 91, 120, 130, 137, 168, 188, 200, 200, 213, 216, 221, 236, 262, 270, 272, 291, 319, 396, 416, 428, 449, 515, 522, 554, 560, 579, 587, 920, 929, 934, 934, 1020, 1037, 1076, 1116], "ζ = 1/4*": [34, 34, 54, 63, 76, 80, 82, 100, 121, 128, 140, 156, 176, 182, 198, 211, 223, 223, 239, 247, 254, 267, 307, 319, 399, 412, 432, 447, 516, 521, 556, 560, 581, 587, 921, 927, 934, 934, 1021, 1031, 1085, 1112], "ζ = 1/2": [48, 48, 61, 61, 102, 102, 114, 114, 124, 124, 144, 144, 164, 164, 193, 193, 221, 221, 237, 237, 258, 258, 317, 317, 405, 405, 440, 440, 519, 519, 559, 559, 585, 585, 924, 924, 934, 934, 1024, 1024, 1101, 1101]}}, "density_of_states": {"bin_width_cm-1": 100, "percent_of_modes": [15, 20, 21, 1, 9, 14, 0, 0, 0, 9, 9, 0], "percent_imaginary": 0.1}, "mean_frequency_cm-1": null, "zero_point_energy_meV_per_atom": null, "vibrational_entropy_J_per_K_mol_atoms": null, "isochoric_heat_capacity_J_per_K_mol_atoms": null}, "structure": {"cell": {"a": 5.625, "b": 9.147, "c": 6.992}, "sites": [["Ag", "4c", 0, 0.3144, 0.25], ["Ca", "4a", 0, 0, 0], ["P", "4c", 0, 0.6554, 0.25], ["O", "8f", 0, 0.2467, 0.5721], ["O", "8g", 0.2236, 0.5541, 0.25]], "relaxed_in": "r²SCAN", "starting_structure": "a calculated one, made by putting other elements into a structure from the Materials Project or the Crystallography Open Database and relaxing it with the learned potential PET-OMat"}, "ground_state": {"method": "r²SCAN", "program": "our DFT code", "energy_above_hull_meV_per_atom": 21, "magnetic_order": "none"}, "notes_on_the_results": {"notes": ["There are imaginary modes at 1 of the 6 wavevectors that were calculated. The lowest calculated mode is 23i cm⁻¹ at the zone-boundary point q = (1, 0, 0) ≡ (0, 1, 0). It has 68% of its kinetic energy on Ag and 22% on O, and moves the atoms mostly along c. So the crystal would probably distort at 0 K, unless zero-point motion prevents it. Heat can make such a structure stable, which harmonic phonons can't show.", "The sums over the modes don't count as values, since they need every mode to be real. With every imaginary mode taken as a real one of the same size, the sums over the zone give a mean frequency of 405 cm⁻¹, a zero-point energy of 75.2 meV per atom, and at 298 K an entropy of 22.1 and a heat capacity of 18.0 J/(K·mol of atoms). The lowest gap in the spectrum runs from 363 to 393 cm⁻¹."]}, "run_times": {"this_property": ["Our DFT code, r²SCAN single point (14 atoms, 128 k-points): 18 s on 4 vCPUs (AMD EPYC).", "Our DFT code, r²SCAN single point, 63 runs: from 7 s (14 atoms, 128 k-points) to 27 s (28 atoms, 64 k-points) on 16 vCPUs, summing to 17 min.", "Our DFT code, r²SCAN DFPT permittivity and Born charges with their ground state (14 atoms, 60 k-points, further k-points of its own for the field's response): 12 s on 16 vCPUs (AMD EPYC).", "phonopy, phonon spectrum and thermal properties from given force constants (14 atoms): 4 s on 4 vCPUs (Intel Xeon).", "phonopy, phonon density of states from given force constants (14 atoms): 2 s on 4 vCPUs (Intel Xeon).", "phonopy, phonon dispersion from given force constants (14 atoms): 1 s on 4 vCPUs (Intel Xeon).", "Together these used 4.6 vCPU-hours."]}}